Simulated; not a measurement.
{"formula": "Mg2Ru2P", "space_group": "P4/mbm", "property": "relaxed structure and formation energy", "method": {"name": "r²SCAN", "program": "dft", "known_error": "On compounds other than oxides and halides in our tests, it missed measured formation enthalpies by 0.06 eV per atom and volumes by 1.6% on average. Its competing phases and elements may have used any of our builds. Put on one zero, their energies agreed within 0.13 meV per atom in nine of ten, but about one magnetic run in fifty ended in another state."}, "notes": ["A learned potential took the relaxation's first steps, and DFT finished it. No distortion of lower symmetry was looked for, except any that an order of spins or orbitals brings, so the crystal may be unstable against one.", "The hull is built from a list of measured and predicted phases of these elements, in the same method. Most of those were relaxed by a learned potential and then loosely by DFT, which in a few left the potential's cell as it was.", "In our tests the cohesive energies of 22 transition metals missed by 0.4 eV per atom on average, and a compound carries its elements' errors in proportion.", "The states at the Fermi level are averaged over about 0.1 eV.", "The formation energy is relative to hcp Mg, hcp Ru and black P (measured enthalpies usually start from red P or else from white P, which lies higher).", "Our list of phases has no other structure of this formula, so none was compared."], "structure": {"cell": {"a": 6.002, "c": 4.342}, "sites": [["Mg", "4g", 0.1637, 0.6637, 0], ["Ru", "4h", 0.3478, 0.8478, 0.5], ["P", "2b", 0, 0, 0.5]], "relaxed_in": "r²SCAN", "before_relaxation": {"source": "a calculated one from the Open Quantum Materials Database", "space_group": "P4/mbm", "cell": {"a": 6.051, "c": 4.365}, "sites": [["Mg", "4g", 0.1637, 0.6637, 0], ["Ru", "4h", 0.3481, 0.8481, 0.5], ["P", "2b", 0, 0, 0.5]]}}, "values": {"formation_energy_eV_per_atom": -0.467, "energy_above_hull_meV_per_atom": 0, "cohesive_energy_eV_per_atom": 4.35, "band_gap_eV": 0.0, "states_at_fermi_level_per_eV_per_atom": 0.27, "unenhanced_sommerfeld_coefficient_mJ_per_K2_per_mol_of_atoms": 0.64, "density_g_per_cm3": 5.98, "volume_Å3_per_atom": 15.64, "magnetic_order": "none", "dimensions_of_bonding": 3, "is_polar": false, "nearest_neighbours_Å": {"Ru–P": 2.28, "Mg–Ru": 2.68}, "neighbours": {"Mg": "6 Ru (2 at 2.68 and 4 at 2.88 Å), 5 Mg (1 at 2.78 and 4 at 3.17 Å) and 4 P at 3.12 Å", "Ru": "2 P at 2.28 Å (137° apart), 1 Ru at 2.58 Å and 6 Mg (2 at 2.68 and 4 at 2.88 Å)", "P": "4 Ru at 2.28 Å and 8 Mg at 3.12 Å"}, "lowest_mixture_of_other_formulas": [{"formula": "MgRuP", "space_group": "Pnma", "share_of_atoms": 0.6, "formation_energy_eV_per_atom": -0.694, "structure_is_from": "OQMD"}, {"formula": "Mg3Ru2", "space_group": "P4_132", "share_of_atoms": 0.333, "formation_energy_eV_per_atom": -0.138, "structure_is_from": "the Materials Project"}, {"formula": "Ru", "share_of_atoms": 0.067}], "energy_above_that_mixture_meV_per_atom": -5}, "notes_on_the_results": {"notes": ["Through its 4 P, Mg shares edges with 8 Mg, and corners with 12 Mg (Mg–P–Mg 119 to 180°). That count leaves out Ru.", "The relaxed crystal is itself among the listed phases, one from OQMD.", "No lower state came from starting with parallel spins.", "Its electrons could fill whole bands, but these overlap the next by at least 1.50 eV."]}, "run_times": {"relaxation_and_ground_state": ["The learned potential PET-MAD, first guess at the structure, which DFT may not use (10 atoms): 12 s on 4 vCPUs (Intel Xeon).", "r²SCAN single point, 5 runs (10 atoms): from 6 s (200 k-points, light settings) to 14 s (512 k-points) on 4 vCPUs (AMD EPYC), summing to 53 s.", "r²SCAN relaxation (10 atoms, 216 k-points, 5 steps): 16 s on 4 vCPUs (AMD EPYC).", "r²SCAN single point with band energies (10 atoms, 300 k-points, bands at 153 k-points): 7 s on 16 vCPUs (AMD EPYC).", "Together these used 7.3 vCPU-minutes."]}}